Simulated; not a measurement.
{"formula": "Pd8Bi2Te", "space_group": "C2/m", "property": "relaxed structure and formation energy", "method": {"name": "r²SCAN", "program": "dft", "known_error": "On compounds other than oxides and halides in our tests, it missed measured formation enthalpies by 0.06 eV per atom and volumes by 1.6% on average. Its competing phases and elements may have used any of our builds. Put on one zero, their energies agreed within 0.13 meV per atom in nine of ten, but about one magnetic run in fifty ended in another state."}, "notes": ["A learned potential took the relaxation's first steps, and DFT finished it. No distortion of lower symmetry was looked for, except any that an order of spins or orbitals brings, so the crystal may be unstable against one.", "The hull is built from a list of measured and predicted phases of these elements, in the same method. Most of those were relaxed by a learned potential and then loosely by DFT, which in a few left the potential's cell as it was.", "In our tests the cohesive energies of 22 transition metals missed by 0.4 eV per atom on average, and a compound carries its elements' errors in proportion.", "Without spin–orbit coupling, which lowers free atoms of Tl, Pb, Bi and Po, the cohesive energy is too high.", "The states at the Fermi level are averaged over about 0.1 eV.", "A label such as Pd1 counts that element's sites, in the structure's order.", "The formation energy is relative to fcc Pd (ferromagnetic in r²SCAN, unlike the real metal; the moments lower that metal by about 10 meV per Pd atom), rhombohedral Bi and trigonal Te.", "Our list of phases has no other structure of this formula, so none was compared."], "values": {"formation_energy_eV_per_atom": -0.236, "energy_above_hull_meV_per_atom": 33, "cohesive_energy_eV_per_atom": 3.84, "band_gap_eV": 0.0, "states_at_fermi_level_per_eV_per_atom": 0.37, "unenhanced_sommerfeld_coefficient_mJ_per_K2_per_mol_of_atoms": 0.86, "density_g_per_cm3": 11.91, "volume_Å3_per_atom": 17.7, "magnetic_order": "none", "formation_energy_with_spin_orbit_eV_per_atom": -0.194, "band_gap_with_spin_orbit_eV": 0.0, "states_at_fermi_level_with_spin_orbit_per_eV_per_atom": 0.37, "dimensions_of_bonding": 3, "is_polar": false, "nearest_neighbours_Å": {"Pd–Te": 2.66, "Pd–Bi": 2.73}, "neighbours": {"Pd1": "1 Te at 2.67 Å, 8 Pd at 2.83 to 3.14 Å and 3 Bi (2 at 2.94 and 1 at 3.46 Å)", "Pd2": "1 Te at 2.66 Å, 3 Bi (2 at 2.77 and 1 at 2.82 Å) and 6 Pd at 2.81 to 3.04 Å", "Pd3": "3 Bi (1 at 2.73 and 2 at 3.02 Å) and 7 Pd at 2.81 to 3.01 Å", "Pd4": "2 Te at 2.75 Å, 1 Bi at 2.77 Å and 10 Pd at 2.85 to 3.31 Å", "Bi": "11 Pd (9 at 2.73 to 3.02 and 2 at 3.43 to 3.46 Å)", "Te": "8 Pd (2 at 2.66, 2 at 2.67 and 4 at 2.75 Å) [distorted TePd₈ cube]"}, "shortest_distances_of_other_pairs_Å": {"Bi–Bi": 3.57}, "lowest_mixture_of_other_formulas": [{"formula": "Pd3Bi", "space_group": "Pmma", "share_of_atoms": 0.636, "formation_energy_eV_per_atom": -0.239, "structure_is_from": "the Materials Project"}, {"formula": "Pd3Te2", "space_group": "R32", "share_of_atoms": 0.227, "formation_energy_eV_per_atom": -0.398, "structure_is_from": "OQMD"}, {"formula": "Pd5Bi", "space_group": "C2/m", "share_of_atoms": 0.136, "formation_energy_eV_per_atom": -0.195, "structure_is_from": "Alexandria"}], "energy_above_that_mixture_meV_per_atom": 33}, "structure": {"cell": {"a": 15.115, "b": 4.386, "c": 6.038, "beta": 103.43}, "sites": [["Pd", "4i", 0.0853, 0, 0.4402], ["Pd", "4i", 0.1657, 0, 0.9191], ["Pd", "4i", 0.3402, 0, 0.7943], ["Pd", "4i", 0.473, 0, 0.2508], ["Bi", "4i", 0.3, 0, 0.3298], ["Te", "2a", 0, 0, 0]], "relaxed_in": "r²SCAN", "before_relaxation": {"source": "a calculated one from the Alexandria database", "space_group": "C2/m", "cell": {"a": 15.188, "b": 4.463, "c": 6.007, "beta": 101.83}, "sites": [["Pd", "4i", 0.0861, 0, 0.4376], ["Pd", "4i", 0.1651, 0, 0.915], ["Pd", "4i", 0.3424, 0, 0.801], ["Pd", "4i", 0.4723, 0, 0.2525], ["Bi", "4i", 0.2962, 0, 0.3308], ["Te", "2a", 0, 0, 0]]}}, "notes_on_the_results": {"notes": ["The values with spin–orbit coupling rest on a further run, with no atom moved. All the others leave it out. In our tests on four compounds of Pb, formation energies lay 0.12 eV per atom below measured enthalpies on average without the coupling, and 0.03 below with it. The coupling's change in the states at the Fermi level is only rough, above all near a band's edge, since its tetrahedra aren't corrected for the bands' curvature.", "No lower state came from starting with parallel spins."]}, "run_times": {"relaxation_and_ground_state": ["The learned potential PET-MAD, first guess at the structure, which DFT may not use (11 atoms): 11 s on 4 vCPUs (AMD EPYC).", "r²SCAN single point, 2 runs (11 atoms): 18 s (64 k-points, spin-polarised) and 20 s (196 k-points, light settings) on 4 vCPUs (AMD EPYC).", "r²SCAN single point, 3 runs (11 atoms): from 11 s to 15 s (both of those: 196 k-points, spin-polarised, light settings) on 16 vCPUs (AMD EPYC), summing to 40 s.", "r²SCAN relaxation (11 atoms, 200 k-points, 7 steps): 18 s on 16 vCPUs (AMD EPYC).", "r²SCAN single point with band energies (11 atoms, 240 k-points, bands at 339 k-points): 19 s on 16 vCPUs (AMD EPYC).", "r²SCAN single point with density of states (11 atoms, 135 k-points, 1,080-point k-mesh for the density of states): 11 s on 16 vCPUs (AMD EPYC).", "r²SCAN+SOC single point with density of states (11 atoms, 135 k-points, 1,080-point k-mesh for the density of states): 67 s on 16 vCPUs (AMD EPYC).", "Together these used 45 vCPU-minutes."]}}